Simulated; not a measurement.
{"step": "Ni(CH2CHCH2)(Cp)* → Ni(CH2CHCH)(Cp)* + H*", "abbreviations": {"Cp": "cyclopentadienyl, C5H5"}, "face": "NiAl(110)", "about": "Part of a network of reactions for the thermal atomic layer deposition of NiAl on itself. The slab was cut from the crystal at rev-vdW-DF2's lattice (a = 2.881 Å), and is 6.2 Å thick, with its lowest 50% of atoms held and Al and Ni outermost. In rev-vdW-DF2 it had the lowest surface energy of 8 endings of 5 low-index faces that aren't polar, each in its smallest cell, at chemical potentials midway between those of the film's equilibria with its two neighbouring solids. In rev-vdW-DF2's tests of this slab with Cl, CO and an adatom, a finer k-mesh than the energies' moved an energy of adsorption by up to 0.02 eV (1.2%), a wider cell (where the site was the same) by 0.01 eV (1.1%), and more held layers by 0.04 eV (2.9%), where the percentages are of those energies' mean size.", "method": "Plane-wave PAW DFT in our DFT code. rev-vdW-DF2 made the structures and vibrations, from starts that learned potentials proposed, and r²SCAN+rVV10, optB88-vdW and RPBE are single points on those structures. optB88-vdW is close kin to rev-vdW-DF2, so their agreement shows little, and RPBE has no dispersion, so it binds large fragments too weakly. A star marks what is adsorbed. Each fragment is alone in its cell on a clean face, where a film that grows is crowded and rough. Energies are electronic, with no zero-point energy unless they say so. The slab is Al32Ni32, with its lowest 32 atoms held, in a cell of 0.94 nm² by 27.5 Å, with a dipole correction. Its k-mesh is 2×2 shifted for structures and 3×3 for energies, which are extrapolated from a Gaussian smearing of 0.2 eV. Each energy had a search for lower electronic states. rev-vdW-DF2's also tested for a magnet, and the other methods have spin only where it found one. Wavenumbers are with the slab held still, so by the reduced mass the stretch of a bond to one of its atoms is too low, by up to about half where that atom is much the lighter. Reactants and products are each at their lowest found, and apart, from runs that aren't among those timed here. For a metal complex that any cycle doses, a whole silane, H2, O2, O3 and N2O, that is only among the forms in which it lands from the gas. Free molecules and solids were relaxed in rev-vdW-DF2 too, in cells and meshes of their own, and each method has one cutoff for them and the slab. Atoms count as bonded within 1.22 times the sum of their covalent radii plus 0.1 Å, and hollows of different stacking aren't told apart.", "search": "The learned potential PET-MAD began 18 scans and 40 guesses with the bonds half made, and refined the lowest, which it also tried at 24 other places. Another learned potential climbed from 32 copies of the lowest tops. DFT tried 4 of the lowest paths, and a lower one may exist. Moves between sites and conformers are taken to be faster than the step. One calculator jumped between all these structures, which is the likely cause of any warning on its trajectory's energy.", "known_errors": ["Against 15 barriers of small molecules on Ru, Rh, Ir and NiAl, derived from measurements (three are those of functionals that match molecular beams, one of them RPBE), the mean absolute error was 0.41 eV (46% of the mean size) in rev-vdW-DF2, 0.50 (55%) in r²SCAN+rVV10, 0.35 (39%) in optB88-vdW and 0.16 (18%) in RPBE. On average rev-vdW-DF2 put the 7 from the gas 0.56 eV (77%) too low, the 5 splittings on the surface 0.29 eV (31%) too low and the 3 recombinations 0.28 eV (22%) too high. In rev-vdW-DF2, 29 differences between them of over 0.2 eV (0.87 on average) were 58% off, and 86% had the right sign. So rev-vdW-DF2 missed our pass mark (0.2 eV and 25%, with differences under 50% off and 85% right in sign). RPBE met it. Trends between faces are barely tested. No measured case had a halogen, a precursor or a large ligand, or was on Mo or a silicide.", "In all 26 whole reactions that were checked against tabulated enthalpies (of metal halides, carbonyls and RuO₄), all four methods put the way from the gaseous precursor to the film too far uphill, by a mean 1.6 to 1.9 eV a molecule (47% to 57% of the mean size). Their spread doesn't show this error, and how it's shared among the steps is unknown.", "A random 162 steps were searched again on PET-MAD alone, about three times as hard and from another seed. In rev-vdW-DF2 its top was over 0.1 eV lower (about 14% of a typical barrier) in 24, and that much higher in 11. Only 10 of the lower ones were converged saddles that lead to the products, and those were at most 0.5 eV lower.", "As a test of the program alone, VASP made r²SCAN+rVV10 single points on the same structures for 1099 steps of smaller fragments without spin. Its barriers differed from our DFT code's by a mean 0.004 eV (0.6% of their mean size), and by at most 0.03."], "outcome": "The top is a saddle that was converged on DFT's forces, with a negative curvature along its mode. DFT relaxations from its two sides gave the structures before and after it. Those could stop at 0.05 eV/Å, so either may be a shelf and no true minimum.", "top_above_the_reactants_eV": {"rev-vdW-DF2": 0.97, "r²SCAN+rVV10": 0.89, "optB88-vdW": 1.06, "RPBE": 1.39, "range": "0.50 eV, 46% of their mean size (0.17 eV without RPBE)"}, "top_above_the_free_molecule_eV": {"rev-vdW-DF2": 0.36, "r²SCAN+rVV10": 0.23, "optB88-vdW": 0.37, "RPBE": 1.57, "range": "1.34 eV, 212% of their mean size (0.14 eV without RPBE)", "signs": "agree"}, "reaction_energy_eV": {"rev-vdW-DF2": -0.91, "r²SCAN+rVV10": -1.22, "optB88-vdW": -0.7, "RPBE": -0.02, "range": "1.20 eV, 168% of their mean size (0.52 eV without RPBE)", "signs": "too near zero to tell"}, "rates": {"about": "By transition-state theory, at kT/h over the highest in free energy of the top and the two sides, with no tunnelling, diffusion or count of equivalent paths. Where two fragments meet, a constant is per site, and is to be multiplied by both coverages. The adsorbate's atoms vibrate harmonically on a rigid slab, with imaginary modes and those under 50 cm⁻¹ raised to that, which understates the entropy of what is loosely bound.", "°C": [200, 300, 400], "forward": {"rev-vdW-DF2_zero_point_change_to_the_top_eV": -0.2, "rev-vdW-DF2_prefactor_over_the_top_at_300_°C_per_s": "6.0e+11", "log10_rate_constant_per_s": {"rev-vdW-DF2": [3.6, 5.1, 6.1], "r²SCAN+rVV10": [4.4, 5.7, 6.7], "optB88-vdW": [2.6, 4.2, 5.4], "RPBE": [-0.9, 1.3, 2.9], "range": [5.3, 4.4, 3.8], "range_without_RPBE": [1.8, 1.5, 1.3]}}, "backward": {"rev-vdW-DF2_zero_point_change_to_the_top_eV": -0.03, "rev-vdW-DF2_prefactor_over_the_top_at_300_°C_per_s": "3.2e+13", "log10_rate_constant_per_s": {"rev-vdW-DF2": [-6.3, -2.8, -0.3], "r²SCAN+rVV10": [-8.8, -4.8, -2.1], "optB88-vdW": [-5.1, -1.8, 0.5], "RPBE": [-1.3, 1.3, 3.2], "range": [7.5, 6.1, 5.3], "range_without_RPBE": [3.7, 3.0, 2.6]}}, "from_the_gas": {"about": "Of an ideal gas that is trapped at every collision, and then either leaves or takes this step, on 15 sites a nm².", "collisions_per_site_and_s_at_10_Pa": [6300.0, 5700.0, 5300.0], "log10_chance_per_collision": {"rev-vdW-DF2": [-7.2, -6.7, -6.3], "r²SCAN+rVV10": [-5.8, -5.5, -5.2], "optB88-vdW": [-7.3, -6.7, -6.3], "RPBE": [-20.1, -17.3, -15.3], "range": [14.3, 11.8, 10.1], "range_without_RPBE": [1.5, 1.2, 1.1]}}}, "in_rev-vdW-DF2": {"apart": {"Ni(CH2CHCH2)(Cp)*": "no bond to the slab", "Ni(CH2CHCH)(Cp)*": "Ni to 2 Al and 2 Ni; C to 1 Al and 1 Ni (×2); C to 1 Ni", "H*": "H to 1 Al and 2 Ni"}, "along_the_path": {"before": {"eV_against_the_top_on_the_structures_mesh": -1.0, "parting_C2–H3_Å": 1.1, "bonded": "no bond to the slab"}, "top": {"eV_against_the_top_on_the_structures_mesh": 0.0, "parting_C2–H3_Å": 1.67, "bonded": "C to 1 Ni; H to 1 Ni"}, "after": {"eV_against_the_top_on_the_structures_mesh": -0.61, "parting_C2–H3_Å": 2.96, "bonded": "C to 1 Al and 1 Ni; H to 1 Al and 2 Ni"}}, "at_the_top": {"bonds_to_the_slab_Å": {"C2–Ni(s)": [1.99], "H3–Ni(s)": [1.62]}, "own_bonds_Å": {"Ni1–C2": 2.09, "Ni1–H3": 1.77, "Ni1–C5": 1.96, "C2–C5": 1.43, "Ni1–C7": 2.02, "C5–C7": 1.42, "Ni1–C10": 2.1, "Ni1–C12": 2.08, "C10–C12": 1.43, "Ni1–C14": 2.17, "C12–C14": 1.44, "Ni1–C16": 2.18, "C14–C16": 1.41, "Ni1–C18": 2.11, "C10–C18": 1.43, "C16–C18": 1.44}, "bader_charge_e": -0.23, "bader_charges_e": {"Ni1": 0.56, "C2": -0.33, "C5": -0.09, "C7": -0.14, "C10": -0.11, "C12": -0.12, "C14": -0.1, "C16": -0.09, "C18": -0.13}, "work_function_eV": {"clean": 4.89, "with_it": 3.71}, "d_band_centre_of_the_bonded_atoms_when_clean_eV": -1.53, "largest_move_of_a_slab_atom_Å": 0.32, "wavenumbers_cm-1": "593i 36 41 49 53 97 127 141 196 245 295 307 333 358 424 491 549 564 584 606 731 759 796 807 815 817 831 874 887 903 923 956 981 1001 1036 1037 1059 1090 1109 1182 1222 1242 1324 1331 1369 1395 1423 1441 2912 2972 3027 3086 3100 3116 3132 3141 3150", "structure_Å": "Ni1 0.00 0.00 3.23; C2 -1.67 0.33 2.01; H3 -0.14 -0.06 1.47; H4 -2.43 -0.41 2.31; C5 -1.43 1.33 3.01; H6 -2.13 1.42 3.84; C7 -0.18 2.00 3.03; H8 0.06 2.63 3.89; H9 0.35 2.25 2.10; C10 1.57 -1.38 3.38; H11 2.26 -1.61 2.57; C12 1.72 -0.34 4.35; H13 2.54 0.36 4.41; C14 0.61 -0.43 5.27; H15 0.43 0.24 6.11; C16 -0.24 -1.46 4.83; H17 -1.19 -1.76 5.28; C18 0.33 -2.04 3.65; H19 -0.08 -2.87 3.07; Ni(s) -1.03 0.17 0.14"}}, "notes": ["Ni(CH2CHCH2)(Cp)* is taken as it lands from the gas, with no full bond from its Ni to the slab. A form with one may be much lower, and may be the one in which it lands on another face.", "In RPBE the reactant lies above the free molecule at this structure, so that method's rates here mean little."], "run_times": ["a search for a fragment's poses with the learned potential PET-MAD (83 atoms): 592 s on 16 vCPUs (AMD EPYC).", "a search for a step's saddles with the learned potential PET-MAD (83 atoms): 1,352 s on 16 vCPUs (AMD EPYC).", "rev-vdW-DF2 search for a saddle and its ends in our DFT code, with the learned potential PET-MAD choosing the steps, 2 runs (83 atoms): 757 to 1,559 s each on 16 vCPUs (AMD EPYC).", "rev-vdW-DF2 relaxation of a slab in our DFT code (64 atoms): 23 s on 16 vCPUs (AMD EPYC).", "rev-vdW-DF2 single point on a slab in our DFT code, with a search for lower electronic states, 3 runs (64 to 83 atoms): 13 to 206 s each on 16 vCPUs (AMD EPYC).", "r²SCAN+rVV10 single point on a slab in our DFT code, with a search for lower electronic states, 2 runs (64 to 83 atoms): 83 to 145 s each on 16 vCPUs (AMD EPYC).", "optB88-vdW single point on a slab in our DFT code, with a search for lower electronic states, 2 runs (64 to 83 atoms): 24 to 39 s each on 16 vCPUs (AMD EPYC).", "RPBE single point on a slab in our DFT code, with a search for lower electronic states, 2 runs (64 to 83 atoms): 21 to 33 s each on 16 vCPUs (AMD EPYC).", "searches for saddles and their ends with a learned potential, and not DFT (83 atoms): 14 s on one shared H100.", "rev-vdW-DF2 force constants of an adsorbate by finite differences in our DFT code, 4 runs (83 atoms): 297 to 406 s each on 16 vCPUs (AMD EPYC)."]}